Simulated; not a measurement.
{"formula": "AgSnSiSe4", "space_group": "I-4", "property": "relaxed structure and formation energy", "method": {"name": "r²SCAN+rVV10", "program": "dft"}, "notes": ["A learned potential took the relaxation's first steps, and DFT finished it. No distortion of lower symmetry was looked for, except any that an order of spins or orbitals brings, so the crystal may be unstable against one.", "The values with spin–orbit coupling rest on a further run, with no atom moved and the spins started along c. All the others leave it out.", "The hull is built from a list of measured and predicted phases of these elements, in the same method. Most of those were relaxed by a learned potential and then loosely by DFT, which in a few left the potential's cell as it was.", "In our tests the cohesive energies of 22 transition metals missed by 0.4 eV per atom on average, and a compound carries its elements' errors in proportion.", "The states at the Fermi level are averaged over about 0.1 eV.", "The formation energy is relative to fcc Ag, grey Sn, diamond Si and trigonal Se.", "Our list of phases has no other structure of this formula, so none was compared."], "caution": "Some of these results are doubtful; see the notes after them.", "structure": {"cell": {"a": 6.178, "c": 10.38}, "sites": [["Ag", "2a", 0, 0, 0], ["Sn", "2b", 0, 0, 0.5], ["Si", "2c", 0, 0.5, 0.25], ["Se", "8g", 0.2234, 0.2601, 0.1493]], "relaxed_in": "r²SCAN+rVV10", "before_relaxation": {"source": "a calculated one from the Alexandria database", "space_group": "I-4", "cell": {"a": 6.291, "c": 10.623}, "sites": [["Ag", "2a", 0, 0, 0], ["Sn", "2b", 0, 0, 0.5], ["Si", "2c", 0, 0.5, 0.25], ["Se", "8g", 0.2195, 0.2637, 0.1475]]}}, "values": {"formation_energy_eV_per_atom": -0.3, "energy_above_hull_meV_per_atom": 120, "cohesive_energy_eV_per_atom": 3.48, "band_gap_eV": 0.0, "states_at_fermi_level_per_eV_per_atom": 0.47, "unenhanced_sommerfeld_coefficient_mJ_per_K2_per_mol_of_atoms": 1.11, "density_g_per_cm3": 4.78, "volume_Å3_per_atom": 28.3, "magnetic_order": "ferromagnetic", "kind_of_order_is_decided_in_this_method": false, "net_moment_μB_per_formula_unit": 0.59, "formation_energy_with_spin_orbit_eV_per_atom": -0.296, "band_gap_with_spin_orbit_eV": 0.0, "states_at_fermi_level_with_spin_orbit_per_eV_per_atom": 0.47, "dimensions_of_bonding": 3, "is_polar": false, "nearest_neighbours_Å": {"Si–Se": 2.28, "Ag–Se": 2.62, "Sn–Se": 2.74}, "neighbours": {"Ag": "4 Se at 2.62 Å [AgSe₄ tetrahedron]", "Sn": "4 Se at 2.74 Å [SnSe₄ tetrahedron]", "Si": "4 Se at 2.28 Å [SiSe₄ tetrahedron, angles 102 to 125°]", "Se": "1 Si at 2.28 Å, 1 Ag at 2.62 Å and 1 Sn at 2.74 Å"}, "lowest_mixture_of_other_formulas": [{"formula": "AgSnSe2", "space_group": "R-3m", "share_of_atoms": 0.571, "formation_energy_eV_per_atom": -0.357, "structure_is_from": "the Materials Project"}, {"formula": "SiSe2", "space_group": "P2_1/c", "share_of_atoms": 0.429, "formation_energy_eV_per_atom": -0.504, "structure_is_by_analogy": true}], "energy_above_that_mixture_meV_per_atom": 120}, "notes_on_the_results": {"notes": ["In a separate calculation of its elastic constants at 0 K, a strain lowered the structure's energy, so it came out mechanically unstable. These values are for it undistorted.", "Through its 4 Se, Ag shares corners with 4 Sn and 4 Si. Through its 4 Se, Sn shares corners with 4 Ag and 4 Si. Through its 4 Se, Si shares corners with 4 Ag and 4 Sn.", "The SiSe₂ in the mixture lies 15 meV per atom below a measured form, which is in space group Ibam (COD 2107125).", "The magnetic order is undecided, since no order with opposed spins was tried. DFT often gives a metal weak moments that the real one lacks, so this one's may not be real."], "on_the_method": {"known_error": "On compounds with a large volume per atom in our tests, it missed measured formation enthalpies by 0.06 eV per atom and volumes by 1.7% on average. Its competing phases and elements may have used any of our builds. Put on one zero, their energies agreed within 0.13 meV per atom in nine of ten, but about one magnetic run in fifty ended in another state."}}, "run_times": {"relaxation_and_ground_state": ["The learned potential PET-MAD, first guess at the structure, which DFT may not use (7 atoms): 12 s on 4 vCPUs (AMD EPYC).", "r²SCAN+rVV10 single point, 5 runs (7 atoms): from 13 s (200 k-points, light settings) to 21 s (200 k-points, spin-polarised, light settings) on 4 vCPUs (AMD EPYC), summing to 87 s.", "r²SCAN+rVV10 single point (7 atoms, 432 k-points, spin-polarised): 18 s on 16 vCPUs (AMD EPYC).", "r²SCAN+rVV10 relaxation (7 atoms, 200 k-points, spin-polarised, 7 steps): 21 s on 16 vCPUs (AMD EPYC).", "r²SCAN+rVV10 single point with band energies, 3 runs (7 atoms, 432 k-points, spin-polarised): from 19 s (bands at 31 k-points) to 28 s (bands at 150 k-points) on 16 vCPUs (AMD EPYC), summing to 67 s.", "r²SCAN+rVV10 single point with density of states (7 atoms, 5×5×5 k-mesh, 10×10×10 k-mesh for the density of states, spin-polarised): 20 s on 16 vCPUs (AMD EPYC).", "r²SCAN+rVV10+SOC single point with density of states (7 atoms, 5×5×5 k-mesh, 10×10×10 k-mesh for the density of states): 50 s on 16 vCPUs (AMD EPYC).", "Together these used 54 vCPU-minutes."]}}